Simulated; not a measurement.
{"formula": "K2Al(SO4)F3", "space_group": "Pbcn", "property": "lattice thermal conductivity", "of": {"temperature_K": 300}, "method": {"name": "the phonons' Boltzmann equation with three-phonon, four-phonon and isotope scattering, and wave-like tunnelling between branches, on forces from r²SCAN", "program": "The DFT code, and phono3py 4.13, with our own scripts for the force constants, the four-phonon rates and the isotopes' scattering", "known_error": "In our test of r²SCAN near 300 K on 44 crystals that are bonded in three dimensions, it lay typically 13% above single crystals' measured values and 50% above polycrystals', and one in ten was off by a factor of 2. Our first tests had four-phonon rates from the quartic constants alone. With this record's method, on r²SCAN's or r²SCAN+rVV10's forces from the DFT code, 68 crystals' conductivities near 300 K lay a median of 12% above their measured values, and missed them by a factor of 1.3 on average. Most of those have no molecular ion."}, "notes": ["The conductivity is a mean over directions, for the perfect lattice as it is at 0 K, whether or not that survives to this temperature.", "The force constants were fitted to the forces in 36 randomly displaced supercells, with Born charges found by perturbation theory with r²SCAN.", "The strongest bonds set the cubic forces' share, which says little of a loosely held atom.", "The carriers' medians are weighted by the heat that each mode carries, and that of the free path needn't be the product of the other two. These medians follow whichever modes still carry the heat, so more scattering can raise them.", "The carriers' speed along a direction is only its part that way, and the figures that name no direction are of the mean.", "Branches are counted from the lowest at each wavevector.", "The phonons' mesh has 105 wavevectors, and a listed mode's share of the heat is that of all its equivalent wavevectors together. The modes nearest Γ also stand for the longer waves that the mesh misses, so their shares, and those of the lowest frequencies, depend on the mesh.", "Tunnelling between branches is in the conductivity, and is left out of the shares of the heat and of the medians.", "An element's sites are numbered in the order in which the structure lists them.", "Wavevectors q are in the reciprocal axes of the conventional cell.", "The remaining notes are on the crystal's structure and ground state.", "The gap in r²SCAN is typically 20 to 30% too narrow, by our tests."], "values": {"conductivity_W_per_m_K": 1.2, "conductivity_by_axis_W_per_m_K": {"a": 0.71, "b": 0.76, "c": 2.2}, "isotopically_pure_conductivity_W_per_m_K": 1.2, "conductivity_in_100_nm_grains_W_per_m_K": 1.1, "conductivity_by_axis_within_one_100_nm_grain_W_per_m_K": {"a": 0.66, "b": 0.7, "c": 2.0}, "frequency_below_which_heat_is_carried_in_100_nm_grains_cm-1": {"50%": 94, "90%": 481}, "percent_of_heat_by_the_lowest_three_branches_in_100_nm_grains": 39, "lattice_thermal_diffusivity_mm2_per_s": 0.56, "isochoric_heat_capacity_MJ_per_m3_K": 2.15, "heat_carriers": {"median_free_path_nm": 3.3, "median_speed_km_per_s": 2.4, "median_lifetime_ps": 1.3, "percent_of_heat_capacity_that_carries_half_the_heat": 2.1}, "heat_carriers_along_the_best_direction": {"median_speed_km_per_s": 2.2, "median_lifetime_ps": 0.92, "percent_of_heat_capacity_that_carries_half_the_heat": 2.2}, "heat_carriers_along_the_worst_direction": {"median_speed_km_per_s": 1.9, "median_lifetime_ps": 3.4, "percent_of_heat_capacity_that_carries_half_the_heat": 0.26}, "frequency_below_which_heat_is_carried_cm-1": {"50%": 73, "90%": 481}, "percent_of_heat_by_frequency_cm-1": {"0 to 100": 54, "100 to 200": 8, "200 to 300": 5, "300 to 400": 14, "400 to 500": 12, "500 to 600": 5, "over 600": 2}, "percent_of_heat_by_branch": {"1": 16, "2": 16, "3": 11, "4": 2, "5": 1, "6": 1, "7 to 132": 52}, "modes_that_carry_the_most_heat": [{"branch": 3, "at": "q = (0, 0, 1/7)", "equivalent_wavevectors": 2, "frequency_cm-1": 40, "speed_km_per_s": 5.0, "lifetime_ps": 8.0, "percent_of_heat": 3.9}, {"branch": 2, "at": "q = (1/3, 0, 1/7)", "equivalent_wavevectors": 4, "frequency_cm-1": 38, "speed_km_per_s": 2.8, "lifetime_ps": 7.8, "percent_of_heat": 3.2}, {"branch": 1, "at": "q = (0, 0, 1/7)", "equivalent_wavevectors": 2, "frequency_cm-1": 17, "speed_km_per_s": 2.5, "lifetime_ps": 23, "percent_of_heat": 2.8}, {"branch": 3, "at": "q = (0, 1/5, 0)", "equivalent_wavevectors": 2, "frequency_cm-1": 36, "speed_km_per_s": 4.3, "lifetime_ps": 5.1, "percent_of_heat": 2.3}, {"branch": 2, "at": "q = (0, 1/5, 1/7)", "equivalent_wavevectors": 4, "frequency_cm-1": 34, "speed_km_per_s": 2.9, "lifetime_ps": 6.5, "percent_of_heat": 2.2}, {"branch": 1, "at": "q = (1/3, 1/5, 0)", "equivalent_wavevectors": 4, "frequency_cm-1": 30, "speed_km_per_s": 2.3, "lifetime_ps": 8.2, "percent_of_heat": 2.2}, {"branch": 1, "at": "q = (1/3, 1/5, 1/7)", "equivalent_wavevectors": 8, "frequency_cm-1": 34, "speed_km_per_s": 2.2, "lifetime_ps": 5.2, "percent_of_heat": 2.1}, {"branch": 2, "at": "q = (1/3, 1/5, 1/7)", "equivalent_wavevectors": 8, "frequency_cm-1": 44, "speed_km_per_s": 2.7, "lifetime_ps": 3.4, "percent_of_heat": 2.1}], "heat_capacity_weighted_anharmonic_linewidth_percent_of_frequency": 3.9, "cubic_forces_at_classical_thermal_displacements_percent_of_harmonic": 15, "four_phonon_percent_of_heat_carrying_phonons_scattering": 9, "tunnelling_percent_of_conductivity": 27}, "structure": {"cell": {"a": 10.84, "b": 8.343, "c": 6.842}, "sites": [["K", "8d", 0.1971, 0.3214, 0.1989], ["Al", "4a", 0, 0, 0], ["S", "4c", 0, 0.69, 0.25], ["O", "8d", 0.0538, 0.2033, 0.5938], ["O", "8d", 0.1004, 0.405, 0.8309], ["F", "4c", 0, 0.0852, 0.25], ["F", "8d", 0.1565, 0.0543, 0.9764]], "relaxed_in": "r²SCAN", "starting_structure": "a measured one from the Crystallography Open Database"}, "ground_state": {"method": "r²SCAN", "program": "dft", "energy_above_hull_meV_per_atom": 0, "magnetic_order": "none"}, "notes_on_the_results": {"notes": ["The isotopes' scattering is by Tamura's formula, with each atom's density of modes from our own sum over 7,575 wavevectors, in place of phono3py's widths.", "The four-phonon rates are our own sum of the golden rule. Beside the quartic constants, their amplitude has the cubic ones in second order, which cancel much of the quartic term where stiff bonds swing.", "Resonances, which the three-phonon rates already count, are subtracted from the four-phonon ones, and a rate that then falls below zero is set to zero.", "The conductivity along a may not be converged, since the mesh of phonons has no more wavevectors along a than the coarser one that checks it.", "The conductivity would be 8% higher without four-phonon scattering, and 1% lower in the relaxation-time approximation.", "Our own correction for the longest sound waves, which phono3py's mesh samples poorly, gives 8% of the conductivity.", "The grains' walls are taken to scatter every phonon. The conductivity in grains includes 0.32 W/(m K) of tunnelling, which was calculated again with the walls' scattering added to the modes' widths. The values by axis within one grain include tunnelling.", "Tunnelling isn't calculated again for the mean values without four-phonon scattering and with one isotope of each element, but is held at 0.32 W/(m K).", "By the fitted force constants, the lowest optical mode at Γ is 55 cm⁻¹, with 49% of its kinetic energy on K, 30% on O (22% on O2) and 13% on S; and the lowest mode of the waves that double the cell, at q = (1/2, 0, 0), is 37 cm⁻¹, moving the atoms mostly along c, with 32% of its kinetic energy on K, 26% on O (14% on O1 and 12% on O2), 20% on F (13% on F2), 12% on S and 10% on Al. Under 40 cm⁻¹ the fit can be off by tens of cm⁻¹, and can hide a weak instability. A mode can be low because its atoms are heavy, so these shares needn't show which atom is held most loosely.", "A separate calculation of its harmonic spectrum, by frozen waves, found no imaginary mode at its own wavevectors."]}, "run_times": {"this_property": ["Drawing of randomly displaced supercells: 3 s on 4 vCPUs (AMD EPYC).", "r²SCAN single point, 40 runs: from 10 s (132 atoms, 2 k-points) to 59 s (220 atoms, 4 k-points) on 16 vCPUs, summing to 17 min.", "r²SCAN DFPT permittivity and Born charges with their ground state (44 atoms, 24 k-points, further k-points of its own for the field's response): 28 s on 16 vCPUs (AMD EPYC).", "phono3py and our own script, phonon Boltzmann transport with three-phonon scattering and randomly sampled four-phonon processes, after a fit of force constants to given forces (44 atoms, 105 three-phonon q-points): 23 min on 16 vCPUs (AMD EPYC).", "Together these used 11 vCPU-hours."]}}